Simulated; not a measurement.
{"formula": "Ti2Co21B6", "space_group": "Fm-3m", "property": "magnetocrystalline anisotropy and orbital moments", "method": {"name": "r²SCAN with spin–orbit coupling, by second variation with a local stand-in for r²SCAN's exchange–correlation kernel in the spins' response", "program": "dft", "known_error": "We haven't tested its orbital moments against measurements."}, "notes": ["Orbital moments are means over a site's atoms, within atomic spheres, in second variation, and positive where parallel to the atom's spin.", "The finest k-mesh has 125 points, with 157 empty bands and a smearing of 0.1 eV.", "An element's sites are numbered as they come in the structure.", "The remaining notes are on the crystal's structure and ground state.", "r²SCAN puts the magnetic metals Cr, Fe and Co too low in energy beside many of their compounds, so one that has been made can seem unstable, most of all where that element is among its competing phases.", "r²SCAN can give a metal moments that are too large, or that the real one lacks, and can choose the wrong order."], "structure": {"cell": {"a": 10.417}, "sites": [["Ti", "8c", 0.25, 0.25, 0.25], ["Co", "4a", 0, 0, 0], ["Co", "32f", 0.3823, 0.3823, 0.3823], ["Co", "48h", 0, 0.1715, 0.1715], ["B", "24e", 0.2747, 0, 0]], "relaxed_in": "r²SCAN", "starting_structure": "a calculated one from the Materials Project"}, "values": {"anisotropy_constant_MJ_per_m3": null, "spin_magnetisation_T": 1.07, "orbital_moments_μB": {"spins along a": {"Ti": -0.01, "Co1": 0.086, "Co2": 0.04, "Co3": 0.067}}}, "ground_state": {"method": "r²SCAN", "program": "dft", "energy_above_hull_meV_per_atom": 50, "magnetic_order": "ferromagnetic"}, "notes_on_the_results": {"notes": ["Spin–orbit coupling is added to the collinear state by second variation. In r²SCAN the spin moments within atomic spheres are Ti −0.41, Co1 2.12, Co2 0.93, Co3 1.64, B −0.09 μB.", "The crystal and its order are cubic, so to second order in the coupling no direction is favoured. The fourth-order constant that is left isn't calculated. In a metal it is usually some hundredths of a MJ/m³, but can be much more where an atom has a large orbital moment."]}, "run_times": {"this_property": ["r²SCAN single point with force-theorem magnetic anisotropy (29 atoms, 5×5×5 k-mesh, spin-polarised): 60 s on 16 vCPUs (AMD EPYC)."]}}